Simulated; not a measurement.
{"material": "amorphous SiO₂/largely crystalline HfO₂ with an oxide layer of 75% Ti and 25% V", "family": "dipole layers between amorphous silica and largely crystalline hafnia", "design": {"dopant": "V", "codopant": "Ti", "share": 75}, "added_cations_1e14_per_cm2": {"Ti": 5.44, "V": 1.81}, "method": "Learned potentials made this structure. NEP89 quenched the two films, and PET-MAD relaxed them, and then, with every mass set to 25 u, melted the middle of the stack at 5000 K, held it at 3200 K for 4.5 ps, cooled it to 1400 K in 9 ps and then to 100 K, and relaxed it. r²SCAN at 500 eV (PAW, Γ point, dipole correction) then relaxed it for up to 12 steps, towards 0.12 eV/Å. Atoms tagged 0 stayed where the potentials put them, and those tagged 2 moved as one body. The undoped stacks' and crystalline oxides' values were calculated beforehand in the DFT code, with the same PAW files. A threshold shift is the vacuum step of a blank, which is the same stack with a layer of HfO₂, less this stack's.", "check_against_measurements": "This method missed its check: for six elements, differences between mean shifts were 0.32 V off, where 0.25 was allowed and predicting no change gives 0.44. That supports a large change's direction, and not its size. The other quantities are unchecked. Measured with Ti alone, in other stacks: about +0.25 V for 1 nm of its oxide (Maeng et al., Applied Physics Letters 96, 082905, 2010). No measured shift was compared for V.", "limits": "There is no silicon channel, gate metal or fixed charge, and the layer was put at the interface by hand. The potentials have no explicit long-range electrostatics. PET-MAD's energies favour large dipoles more than r²SCAN's do, so it probably exaggerates differences between layers. The slab's free faces can set its gap. The melt's height is fixed by an assumed volume for each oxide, which the added thickness mostly repeats.", "note": "This is one small glass. Its step scatters from glass to glass by 0.6 to 1.2 V, depending on the layer, so only the mean of many is a prediction. A state's shares are as the DFT code divides it among the atoms, and another division would give other shares.", "zero_of_the_shifts": "The blank only adds HfO₂ to HfO₂, which should shift nothing, yet its vacuum step lies 0.26 ± 0.05 V from that of the stack with no layer, for an unknown cause. So the zero of these shifts is unsure by about that much, and those from the blank were mostly more negative than the measured ones. This layer's mean shift is negative from the blank and positive from the stack with no layer, so the calculation doesn't show which way it moves a threshold.", "threshold_shift_of_all_cells_V": {"mean": -0.18, "standard_error": 0.066, "cells": 126, "mean_from_the_stack_with_no_layer": 0.095}, "r2SCAN": {"vacuum_step_hafnia_less_silica_eV": -1.96, "slab_gap_eV": 2.675, "highest_filled_state_shares": {"Si": 0.0, "O": 0.95, "Hf": 0.02, "V": 0.0, "Ti": 0.03}, "lowest_empty_state_shares": {"Si": 0.01, "O": 0.27, "Hf": 0.02, "V": 0.63, "Ti": 0.07}, "threshold_shift_V": 0.452, "largest_force_left_eV_per_angstrom": 0.088, "dopants": {"Ti": {"effective_coordination_number": 4.4, "oxygen_bond_angstrom": 1.869, "share_of_its_oxygens_on_Si": 0.17, "share_of_its_oxygens_on_Hf": 0.74}, "V": {"effective_coordination_number": 3.82, "oxygen_bond_angstrom": 1.71, "share_of_its_oxygens_on_Si": 0.5, "share_of_its_oxygens_on_Hf": 0.25}}, "Si_O_Si_bridges": 43, "oxygens_on_one_Si": 10, "O_O_bonds": 0}, "structure_from_the_learned_potentials": {"cell_angstrom": [10.5, 10.5, 29.0], "elements": "Si O O O O O O Si O Si O O Si O Si Si O O O O O O O Si O Si Si Si O Si O O Si O Si O O O Si Si O O O O O O Si Si O O O O O O Si Si O O O O O Si Si O O O O Si O Si O Si O Hf Hf O Hf Hf Hf O O Hf Hf O O Hf Hf O Hf O O O O O O O Hf O Hf Hf O O O Hf O O O O O O Hf O O Hf O O O Hf O O O Hf O O O Hf O Hf O O O O O O O Hf Hf O Hf Hf O O O O O O O V O O V O O O Ti Ti Ti O O O O O Ti O Ti O Ti O O", "tags": "0001010101010001011001101010100111000001011010011110001100101100101111101222212122212212112121222111122122112211111112222221122111212121122121111111111111111111111111111", "positions_angstrom": [[4.192, 7.309, 6.152], [10.113, 2.678, 6.828], [5.676, 0.878, 5.03], [0.646, 7.46, 16.634], [7.445, 2.252, 6.535], [4.752, 4.918, 11.829], [2.158, 2.069, 6.306], [4.935, 9.05, 11.55], [2.629, 6.923, 5.924], [10.45, 1.813, 11.158], [1.363, 6.406, 8.252], [2.439, 5.402, 10.507], [7.486, 5.762, 8.486], [6.693, 7.176, 8.373], [5.198, 10.013, 5.849], [8.459, 0.325, 9.702], [8.448, 8.192, 6.285], [7.822, 5.056, 9.905], [1.4, 7.718, 10.774], [10.499, 6.681, 5.884], [5.989, 3.708, 5.162], [3.772, 3.269, 9.983], [3.63, 8.313, 12.099], [3.377, 1.341, 7.102], [1.546, 9.761, 12.566], [1.363, 6.176, 6.624], [5.797, 0.46, 14.986], [5.959, 2.256, 5.912], [4.807, 0.175, 11.468], [1.162, 3.162, 6.988], [6.44, 9.789, 6.87], [8.808, 5.005, 12.299], [1.261, 6.331, 9.898], [9.86, 0.425, 10.526], [8.837, 1.728, 7.132], [5.156, 6.067, 5.792], [8.263, 9.516, 8.688], [6.666, 4.734, 7.532], [5.213, 7.354, 8.99], [8.004, 5.31, 13.645], [4.788, 8.552, 5.246], [6.026, 2.658, 11.714], [4.789, 5.86, 9.494], [4.737, 2.256, 7.012], [7.283, 0.526, 10.814], [1.644, 3.34, 8.543], [6.424, 5.077, 5.938], [6.135, 1.047, 11.862], [6.228, 8.69, 12.449], [4.288, 3.193, 13.688], [9.643, 3.146, 10.708], [8.926, 6.031, 7.802], [8.643, 1.626, 8.74], [3.774, 10.405, 6.518], [5.45, 3.784, 12.744], [9.167, 4.695, 10.771], [4.245, 7.67, 7.749], [7.83, 5.786, 5.437], [5.188, 8.524, 10.049], [1.404, 4.589, 6.301], [1.715, 7.23, 13.47], [2.013, 8.223, 12.224], [8.938, 6.659, 6.292], [8.978, 0.225, 6.52], [10.37, 1.646, 12.776], [2.813, 1.052, 8.599], [10.35, 5.654, 10.267], [2.479, 2.371, 9.539], [1.535, 1.953, 10.779], [3.944, 4.843, 10.431], [5.627, 6.716, 18.017], [8.029, 9.513, 7.078], [6.666, 1.425, 15.939], [9.546, 1.448, 23.544], [4.299, 9.281, 22.443], [0.8, 7.842, 23.967], [6.048, 1.446, 23.544], [2.538, 10.442, 16.283], [9.546, 6.697, 23.543], [4.279, 6.75, 20.161], [2.548, 8.165, 22.15], [7.796, 9.284, 22.446], [2.548, 6.694, 23.54], [6.614, 1.586, 18.649], [0.794, 5.402, 23.909], [0.798, 4.031, 22.441], [9.263, 5.696, 19.925], [7.792, 5.404, 23.916], [2.594, 0.334, 19.72], [0.942, 9.364, 20.226], [7.799, 2.596, 23.97], [5.734, 4.299, 18.283], [6.048, 2.917, 22.154], [9.365, 8.693, 18.378], [7.799, 7.846, 23.97], [4.297, 7.842, 23.969], [7.796, 4.034, 22.444], [4.285, 1.478, 19.834], [7.57, 7.553, 17.67], [6.047, 0.121, 19.814], [7.9, 9.991, 20.324], [2.548, 2.914, 22.149], [4.296, 2.593, 23.968], [2.242, 6.829, 15.337], [7.793, 0.155, 23.918], [9.536, 0.195, 21.959], [4.274, 0.645, 15.477], [2.008, 1.602, 14.82], [0.8, 2.593, 23.968], [2.543, 0.19, 21.958], [2.454, 5.745, 19.86], [7.778, 4.363, 20.322], [7.621, 6.884, 19.746], [4.125, 3.07, 18.553], [4.301, 9.446, 20.333], [10.459, 3.937, 17.05], [6.221, 9.129, 18.397], [0.798, 9.281, 22.442], [9.546, 8.169, 22.155], [6.043, 0.194, 21.958], [0.794, 0.152, 23.911], [4.298, 4.032, 22.441], [2.544, 5.44, 21.957], [4.168, 6.25, 15.819], [3.411, 9.878, 18.064], [6.048, 6.694, 23.543], [6.042, 5.443, 21.957], [5.989, 5.524, 19.864], [0.912, 1.409, 20.098], [2.913, 8.679, 15.645], [4.298, 0.151, 23.914], [0.548, 10.016, 15.149], [6.049, 8.167, 22.155], [0.538, 4.234, 20.214], [9.535, 5.444, 21.958], [4.369, 8.193, 18.69], [0.746, 2.875, 18.698], [9.547, 2.918, 22.155], [2.548, 1.445, 23.541], [9.78, 0.03, 19.684], [4.297, 5.4, 23.913], [2.397, 1.779, 17.993], [9.448, 1.784, 18.632], [8.426, 8.251, 15.983], [4.262, 4.223, 20.325], [7.114, 5.919, 16.276], [9.063, 5.956, 17.868], [9.043, 4.723, 16.552], [6.208, 9.371, 15.088], [7.631, 6.86, 13.749], [7.29, 8.586, 13.884], [6.272, 0.861, 13.468], [2.164, 4.69, 15.051], [8.561, 9.464, 13.516], [5.443, 5.307, 16.612], [0.944, 0.529, 13.702], [0.819, 8.055, 18.362], [7.945, 3.525, 16.899], [8.866, 0.333, 16.675], [2.464, 4.279, 18.511], [9.093, 4.924, 14.82], [6.632, 4.417, 13.684], [3.116, 3.222, 15.06], [0.875, 9.92, 17.734], [9.788, 9.374, 16.431], [0.569, 6.735, 19.758], [7.797, 1.708, 17.3], [4.298, 3.534, 16.468], [2.569, 7.251, 18.378]]}, "structure_after_r2SCAN": {"cell_angstrom": [10.5, 10.5, 29.0], "elements": "Si O O O O O O Si O Si O O Si O Si Si O O O O O O O Si O Si Si Si O Si O O Si O Si O O O Si Si O O O O O O Si Si O O O O O O Si Si O O O O O Si Si O O O O Si O Si O Si O Hf Hf O Hf Hf Hf O O Hf Hf O O Hf Hf O Hf O O O O O O O Hf O Hf Hf O O O Hf O O O O O O Hf O O Hf O O O Hf O O O Hf O O O Hf O Hf O O O O O O O Hf Hf O Hf Hf O O O O O O O V O O V O O O Ti Ti Ti O O O O O Ti O Ti O Ti O O", "tags": "0001010101010001011001101010100111000001011010011110001100101100101111101222212122212212112121222111122122112211111112222221122111212121122121111111111111111111111111111", "positions_angstrom": [[4.192, 7.309, 6.152], [10.113, 2.678, 6.828], [5.676, 0.878, 5.03], [0.697, 7.122, 16.43], [7.445, 2.252, 6.535], [4.767, 4.839, 11.824], [2.158, 2.069, 6.306], [4.985, 8.961, 11.569], [2.629, 6.923, 5.924], [10.5, 1.769, 11.134], [1.363, 6.406, 8.252], [2.438, 5.354, 10.512], [7.486, 5.762, 8.486], [6.693, 7.176, 8.373], [5.198, 10.013, 5.849], [8.5, 0.311, 9.685], [8.448, 8.192, 6.285], [7.836, 5.004, 9.87], [1.439, 7.687, 10.704], [10.499, 6.681, 5.884], [5.989, 3.708, 5.162], [3.799, 3.257, 9.95], [3.674, 8.214, 12.103], [3.377, 1.341, 7.102], [1.554, 9.627, 12.521], [1.363, 6.176, 6.624], [5.864, 0.236, 14.912], [5.959, 2.256, 5.912], [4.855, 0.084, 11.538], [1.162, 3.162, 6.988], [6.44, 9.789, 6.87], [8.702, 4.79, 12.246], [1.26, 6.278, 9.883], [9.928, 0.392, 10.466], [8.837, 1.728, 7.132], [5.156, 6.067, 5.792], [8.263, 9.516, 8.688], [6.666, 4.734, 7.532], [5.213, 7.354, 8.99], [7.974, 5.064, 13.634], [4.788, 8.552, 5.246], [6.057, 2.551, 11.673], [4.789, 5.868, 9.515], [4.737, 2.256, 7.012], [7.353, 0.452, 10.827], [1.644, 3.34, 8.543], [6.424, 5.077, 5.938], [6.198, 0.952, 11.859], [6.293, 8.551, 12.432], [4.231, 2.971, 13.537], [9.709, 3.092, 10.645], [8.926, 6.031, 7.802], [8.643, 1.626, 8.74], [3.774, 10.405, 6.518], [5.421, 3.644, 12.688], [9.172, 4.619, 10.732], [4.245, 7.67, 7.749], [7.83, 5.786, 5.437], [5.202, 8.528, 10.04], [1.404, 4.589, 6.301], [1.725, 7.039, 13.34], [2.057, 8.101, 12.164], [8.938, 6.659, 6.292], [8.978, 0.225, 6.52], [10.374, 1.554, 12.746], [2.813, 1.052, 8.599], [10.35, 5.627, 10.31], [2.493, 2.372, 9.53], [1.589, 1.937, 10.795], [3.952, 4.822, 10.422], [5.695, 6.195, 17.861], [8.029, 9.513, 7.078], [6.642, 1.186, 15.952], [9.622, 0.887, 23.341], [4.374, 8.72, 22.24], [0.875, 7.281, 23.764], [6.123, 0.885, 23.341], [2.601, 10.094, 16.132], [9.622, 6.136, 23.34], [4.325, 6.203, 19.953], [2.624, 7.604, 21.947], [7.872, 8.723, 22.243], [2.623, 6.133, 23.337], [6.72, 1.136, 18.618], [0.87, 4.84, 23.706], [0.873, 3.47, 22.238], [9.334, 5.167, 19.74], [7.868, 4.843, 23.713], [2.67, -0.202, 19.541], [1.006, 8.821, 20.049], [7.874, 2.035, 23.767], [5.814, 3.777, 18.042], [6.123, 2.356, 21.952], [9.426, 8.166, 18.208], [7.874, 7.284, 23.768], [4.372, 7.281, 23.766], [7.871, 3.473, 22.241], [4.354, 0.924, 19.616], [7.632, 7.063, 17.49], [6.123, -0.425, 19.625], [7.978, 9.446, 20.112], [2.623, 2.353, 21.946], [4.371, 2.032, 23.766], [2.282, 6.527, 15.165], [7.868, -0.406, 23.716], [9.611, -0.366, 21.756], [4.308, 0.307, 15.322], [2.011, 1.321, 14.715], [0.875, 2.031, 23.765], [2.618, -0.371, 21.755], [2.501, 5.22, 19.667], [7.854, 3.829, 20.114], [7.697, 6.34, 19.547], [4.227, 2.543, 18.349], [4.365, 8.891, 20.13], [10.631, 3.401, 16.838], [6.256, 8.616, 18.183], [0.873, 8.72, 22.239], [9.622, 7.608, 21.952], [6.118, -0.368, 21.756], [0.87, -0.41, 23.708], [4.373, 3.47, 22.238], [2.619, 4.879, 21.754], [4.224, 5.861, 15.667], [3.422, 9.336, 17.883], [6.123, 6.133, 23.34], [6.117, 4.882, 21.754], [6.058, 4.973, 19.654], [1.006, 0.891, 19.928], [3.005, 8.331, 15.488], [4.373, -0.41, 23.711], [0.599, 9.745, 15.112], [6.124, 7.606, 21.952], [0.62, 3.722, 20.023], [9.61, 4.883, 21.755], [4.408, 7.654, 18.48], [0.85, 2.348, 18.531], [9.622, 2.357, 21.952], [2.623, 0.884, 23.338], [9.859, -0.479, 19.474], [4.372, 4.839, 23.71], [2.481, 1.247, 17.784], [9.525, 1.326, 18.514], [8.45, 7.857, 15.829], [4.377, 3.657, 20.123], [7.181, 5.503, 16.11], [9.22, 5.491, 17.669], [9.235, 4.255, 16.403], [6.351, 9.174, 15.024], [7.633, 6.625, 13.682], [7.403, 8.359, 13.83], [6.407, 0.744, 13.455], [2.1, 4.432, 14.892], [8.717, 9.198, 13.477], [5.497, 4.872, 16.398], [0.857, 0.325, 13.65], [0.887, 7.589, 18.216], [8.099, 3.127, 16.833], [8.822, -0.136, 16.614], [2.551, 3.731, 18.363], [9.145, 4.574, 14.694], [6.567, 4.213, 13.718], [3.052, 2.96, 14.902], [0.849, 9.504, 17.658], [9.834, 8.954, 16.295], [0.631, 6.232, 19.578], [7.877, 1.314, 17.258], [4.25, 3.146, 16.29], [2.601, 6.704, 18.161]]}, "run_times": ["melt and quench of 2 cells with the learned potential PET-MAD, 64 runs (169 atoms): 1,965 to 6,290 s each on 4 vCPUs (AMD EPYC, Intel Xeon).", "r²SCAN relaxation, 128 runs (169 atoms): 113 to 1,026 s each on 16 vCPUs (AMD EPYC, Intel Xeon).", "HSE06 single point, 4 runs (169 atoms): 698 to 1,092 s each on 16 vCPUs (AMD EPYC, Intel Xeon)."]}